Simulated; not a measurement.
{"material": "amorphous As₃₆Se₆₄", "family": "selector and phase-change alloys", "design": {"base": "Se", "second": "As", "second_percent": 36, "third": null, "third_percent": 0, "fourth": null, "fourth_percent": 0}, "nominal_atomic_percent": {"As": 36.0, "Se": 64.0}, "method": "One cell of this glass, which learned potentials quenched from the melt and DFT then relaxed. One cell's values scatter about the glass's. The melts were cooled under a load, which was chosen to bring six trial glasses near their measured densities. So fast a quench leaves more disorder than a real glass has, and the composition may really crystallise or unmix. VASP then calculated the cells in r²SCAN+rVV10 at one k-point, without spin. A learned potential proposes how the ions follow a strain or a field, and directions in which it slides are pinned. That can leave one cell's modulus a fifth too high. The moduli are Voigt's averages, an upper bound. Neighbours are counted within 0.4 Å of the sum of their covalent radii but not across four-membered rings, and their means are over the atoms. The mean bond length averages each kind of bond's median. The formation energy is from the elements' crystals and molecules, with no correction. The electrons' responses are plain r²SCAN's. The spectrum is of independent electrons on a finer mesh, with the empty bands raised by HSE06's shift. Tauc's line is fitted where α is 100,000 to 400,000 per cm. The index is at 1550 nm, from that spectrum alone. The index leaves out the defects' absorption, below the Tauc gap or under 0.25 eV in r²SCAN. A nearly gapless cell's index can be a fifth from the others'.", "check_against_measurements": {"summary": "Against measurements on chalcogenide films and glasses, this method's mean error, and its root-mean-square error in a change, were: density 3% low and 4% (32 cases, and 1 with no value); Young's modulus 14% low and 20% (32 cases); index 7% high and 11% (18 cases); dielectric constant κ 4% high and 24% (8 cases, and 2 with no value); Tauc gap 22% low and 29% (27 cases). Over amorphous materials of all sorts, they were 1% high and 2% for 50 bond lengths, and 1% high and 13% for 53 coordination numbers. Between like materials the Tauc gap did no better than predicting no change. There were too few cases to judge dielectric constant κ. No formation energy or thermal conductivity was compared.", "properties": {"density": {"bar": "met", "least_change_taken_as_resolved": "10%"}, "Young's modulus": {"bar": "missed, with an error in a change of 20%, against a bar of 13% and 44% for predicting no change", "least_change_taken_as_resolved": "22%"}, "refractive index": {"bar": "missed, with an error in a change of 11%, against a bar of 3.5% and 22% for predicting no change", "least_change_taken_as_resolved": "13%"}, "mean bond length": {"bar": "missed, with an error in a change of 2.7% among films, against a bar of 2% and 22% for predicting no change", "least_change_taken_as_resolved": "4%"}, "mean coordination number": {"bar": "missed, with an error in a change of 13% (15% among films), against a bar of 10% and 69% for predicting no change", "least_change_taken_as_resolved": "17%"}}, "failed": {"Tauc gap, between like materials": "an error in a change of 29%, against a bar of 9% and 24% for predicting no change"}}, "atoms_in_the_cell": {"As": 36, "Se": 64}, "density_g_per_cm3": 4.367, "youngs_modulus_gpa": 13.141, "mean_coordination": 2.36, "mean_bond_length_angstrom": 2.416, "formation_energy_ev_per_atom": -0.028, "static_dielectric_constant": 9.012, "refractive_index": 2.743, "tauc_gap_ev": 1.628, "bulk_modulus_gpa": 12.091, "shear_modulus_gpa": 4.982, "electronic_dielectric_constant": 7.312, "hse06_gap_between_levels_at_gamma_ev": 1.719, "failures": [], "structure_from_the_learned_potential": {"cubic_cell_side_angstrom": 14.289, "positions_angstrom": {"As": [[0.517, 10.372, 3.056], [11.796, 8.023, 7.696], [8.542, 9.775, 6.821], [5.232, 13.17, 12.592], [13.193, 3.713, 10.463], [11.581, 11.213, 2.05], [6.599, 1.433, 10.871], [3.487, 11.738, 3.497], [7.765, 10.32, 12.569], [4.118, 12.216, 7.304], [8.404, 13.843, 13.511], [2.971, 5.234, 1.179], [5.528, 7.33, 11.963], [9.65, 5.135, 1.963], [6.694, 5.822, 9.274], [6.555, 4.315, 2.317], [9.928, 8.392, 3.707], [11.767, 6.348, 11.764], [4.359, 2.164, 0.127], [0.777, 10.852, 10.431], [12.07, 14.127, 12.839], [0.998, 13.825, 3.182], [4.761, 9.077, 8.917], [3.239, 4.87, 3.643], [12.042, 12.488, 4.169], [7.066, 0.698, 2.739], [2.376, 14.006, 9.658], [10.104, 9.294, 10.422], [7.953, 13.44, 7.342], [9.588, 4.939, 7.118], [0.64, 1.354, 5.803], [3.396, 10.119, 13.89], [3.523, 8.374, 2.695], [2.683, 7.783, 9.518], [13.831, 5.071, 14.284], [9.702, 14.084, 10.29]], "Se": [[6.548, 5.448, 13.103], [3.654, 6.139, 11.011], [8.321, 4.547, 3.904], [12.593, 3.622, 1.512], [14.197, 9.927, 12.49], [1.857, 1.691, 3.768], [0.826, 6.23, 1.673], [11.917, 0.683, 10.579], [10.936, 9.939, 6.466], [11.336, 6.259, 6.114], [2.467, 2.24, 7.066], [6.354, 3.858, 7.875], [11.535, 2.305, 6.014], [11.489, 11.208, 11.043], [12.991, 0.073, 2.875], [7.997, 10.434, 10.162], [0.463, 6.108, 7.09], [3.951, 13.199, 1.602], [11.025, 3.234, 8.096], [1.32, 1.849, 9.086], [11.286, 3.975, 11.872], [14.02, 8.354, 6.799], [8.552, 1.807, 9.564], [4.997, 8.339, 14.112], [8.942, 7.409, 1.726], [12.249, 6.846, 14.063], [5.068, 2.536, 9.304], [9.139, 0.6, 3.964], [10.197, 13.159, 8.133], [5.902, 7.378, 7.624], [2.18, 3.008, 0.725], [13.919, 11.338, 5.081], [5.178, 10.073, 3.219], [9.126, 6.139, 9.143], [13.624, 1.507, 13.708], [2.738, 6.449, 7.498], [12.828, 9.186, 2.342], [4.976, 3.195, 3.732], [7.557, 13.089, 1.369], [1.821, 8.606, 12.916], [6.071, 13.387, 10.36], [7.498, 2.388, 1.087], [4.054, 11.221, 11.818], [9.389, 10.514, 2.744], [9.56, 11.731, 13.363], [8.156, 1.189, 5.999], [3.786, 9.87, 6.86], [0.774, 13.138, 11.222], [4.704, 6.766, 4.015], [1.69, 8.667, 4.272], [11.79, 5.222, 3.039], [4.468, 13.203, 5.122], [13.954, 6.002, 10.843], [1.716, 13.629, 0.907], [13.556, 3.296, 5.417], [12.982, 10.872, 9.205], [0.481, 2.362, 11.87], [1.778, 12.711, 7.721], [8.075, 11.813, 5.573], [5.058, 3.673, 12.596], [9.358, 8.482, 12.592], [7.945, 8.22, 5.092], [10.284, 0.979, 14.026], [3.593, 0.778, 12.549]]}}, "structure_relaxed_by_dft": {"cubic_cell_side_angstrom": 14.338, "positions_angstrom": {"As": [[0.602, 10.062, 3.118], [11.886, 8.028, 7.671], [8.73, 9.859, 6.727], [5.164, 13.387, 12.692], [13.287, 3.949, 10.452], [11.875, 10.876, 2.128], [6.69, 1.462, 10.871], [3.507, 11.697, 3.561], [7.717, 10.492, 12.529], [4.015, 12.255, 7.399], [8.396, 13.917, 13.645], [2.938, 5.302, 1.251], [5.522, 7.397, 12.003], [9.53, 4.992, 1.958], [6.811, 5.901, 9.314], [6.467, 4.203, 2.333], [9.842, 8.206, 3.547], [11.717, 6.541, 11.892], [4.272, 2.241, 0.106], [0.742, 10.944, 10.47], [12.088, 14.241, 12.841], [1.028, 13.901, 3.131], [4.754, 9.15, 9.101], [3.211, 4.86, 3.735], [12.241, 12.376, 4.164], [7.123, 0.589, 2.847], [2.252, 14.13, 9.64], [10.076, 9.368, 10.445], [8.064, 13.369, 7.267], [9.69, 4.951, 7.101], [0.605, 1.43, 5.703], [3.386, 10.193, 14.023], [3.712, 8.335, 2.828], [2.702, 7.782, 9.642], [13.813, 5.206, 14.318], [9.749, 14.093, 10.269]], "Se": [[6.642, 5.547, 13.154], [3.645, 6.148, 11.195], [8.23, 4.405, 3.931], [12.599, 3.698, 1.47], [14.262, 10.031, 12.559], [1.7, 1.826, 3.589], [0.8, 6.372, 1.633], [11.899, 0.809, 10.603], [11.123, 9.888, 6.281], [11.486, 6.22, 6.11], [2.448, 2.225, 7.019], [6.43, 3.949, 7.896], [11.551, 2.33, 6.016], [11.499, 11.28, 11.069], [13.025, 14.226, 2.734], [8.007, 10.592, 10.128], [0.554, 6.09, 7.237], [4.027, 13.182, 1.67], [11.057, 3.221, 8.124], [1.183, 1.92, 8.987], [11.4, 4.124, 11.904], [14.16, 8.352, 6.91], [8.548, 1.705, 9.407], [5.036, 8.422, 14.164], [8.665, 7.22, 1.69], [12.226, 7.003, 14.178], [5.133, 2.717, 9.389], [9.255, 0.578, 3.962], [10.293, 13.122, 8.133], [5.982, 7.549, 7.751], [2.092, 3.172, 0.561], [14.222, 11.403, 5.043], [5.277, 10.072, 3.494], [9.213, 6.255, 9.07], [13.672, 1.562, 13.694], [2.838, 6.51, 7.587], [12.885, 8.832, 2.89], [4.828, 3.066, 3.674], [7.612, 13.05, 1.446], [1.841, 8.72, 12.903], [6.052, 13.496, 10.457], [7.392, 2.246, 1.125], [3.945, 11.419, 12.0], [9.56, 10.385, 2.584], [9.56, 11.815, 13.394], [8.319, 1.141, 6.03], [3.72, 9.893, 7.032], [0.702, 13.236, 11.259], [4.859, 6.624, 4.07], [1.872, 8.508, 4.421], [11.67, 5.169, 3.043], [4.436, 13.185, 5.209], [13.853, 6.309, 10.82], [1.802, 13.507, 0.888], [13.569, 3.385, 5.477], [12.995, 10.936, 9.237], [0.442, 2.408, 11.816], [1.668, 12.763, 7.75], [8.425, 11.877, 5.403], [5.2, 3.747, 12.685], [9.254, 8.598, 12.598], [7.987, 8.232, 5.11], [10.306, 1.003, 14.08], [3.581, 0.967, 12.481]]}}, "run_times": ["melt and quench on a learned NEP in LAMMPS, and an anneal on PET-MAD-S 1.6, 6 runs (100 atoms): 827 to 885 s each on 4 vCPUs (AMD EPYC, Intel Xeon).", "r²SCAN+rVV10 relaxation in VASP, 6 runs (100 atoms): 486 to 1,568 s each on 16 vCPUs (AMD EPYC).", "r²SCAN response to a field in VASP, 4 runs (100 atoms): 965 to 2,061 s each on 16 vCPUs (AMD EPYC).", "r²SCAN+rVV10 force constants in VASP, 4 runs (100 atoms): 371 to 847 s each on 16 vCPUs (AMD EPYC, Intel Xeon).", "r²SCAN+rVV10 elastic constants in VASP, 6 runs (100 atoms): 605 to 753 s each on 16 vCPUs (AMD EPYC, Intel Xeon).", "HSE06 levels in VASP, 4 runs (100 atoms): 133 to 297 s each on 16 vCPUs (AMD EPYC).", "r²SCAN optical spectrum in VASP, 4 runs (100 atoms): 310 to 749 s each on 16 vCPUs (AMD EPYC, Intel Xeon)."]}